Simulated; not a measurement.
{"formula": "Cs5H3Br2", "space_group": "C2/m", "property": "orbital make-up of the electronic states", "method": {"name": "r²SCAN+rVV10, with Löwdin's projections of the states", "program": "our DFT code", "known_error": "In our tests on 61 crystals, our DFT code and VASP agreed within 0.05 eV on a centre and 1 point on a share nine times in ten, but another choice of orbitals often changes a share by 10 to 60% of itself, and typically moves a centre by 0.1 eV, or by 0.3 for an early metal's d and 0.7 for a metal's p."}, "notes": ["Our DFT code projects the states on free atoms' orbitals, made orthogonal by Löwdin's method, and our own script averages over energy, so counts and shares are approximate.", "A shell's centre is the mean energy of the middle 80% of its filled states, over all its element's atoms, and its marks are the means around their 10% and 90% points. Its count includes its share of the bonds, so a formally empty shell has one too.", "Energies are from the valence-band top, and states are counted down to −12 eV, or −17 for Cs 5p and Br 4p. A shell may have gaps between its marks, so its centre is a mean and needn't be a level. Weight in a distant band can pull a mark far out, and the centre too.", "The shares of the highest filled and the lowest empty state are means over any states that are degenerate with them. Those within 0.3 eV can differ, since a flatter band nearby can outweigh that state.", "The empty d shell of Cs isn't projected on, so the other atoms' shares take in part of that weight.", "These states are calculated without spin–orbit coupling, which would split Br 4p and Cs 5p.", "The remaining notes are on the crystal's structure and ground state.", "The gap in r²SCAN+rVV10 is typically 20 to 30% too narrow, by our tests."], "caution": "Some of these results are doubtful; see the notes after them.", "structure": {"cell": {"a": 16.575, "b": 4.714, "c": 11.822, "beta": 125.26}, "sites": [["Cs", "2a", 0, 0, 0], ["Cs", "4i", 0.0827, 0, 0.4112], ["Cs", "4i", 0.304, 0, 0.1854], ["H", "2d", 0, 0.5, 0.5], ["H", "4i", 0.1153, 0, 0.8753], ["Br", "4i", 0.3289, 0, 0.7321]], "relaxed_in": "r²SCAN+rVV10", "starting_structure": "a calculated one from the Alexandria database"}, "values": {"filled_shells": {"Cs 5p": {"electrons_per_atom": 6.0, "centre_eV": -8.34, "lower_mark_eV": -8.7, "upper_mark_eV": -8.0}, "H 1s": {"electrons_per_atom": 1.6, "centre_eV": -0.38, "lower_mark_eV": -1.0, "upper_mark_eV": -0.1}, "Br 4p": {"electrons_per_atom": 5.8, "centre_eV": -2.54, "lower_mark_eV": -2.7, "upper_mark_eV": -2.4}}, "shares_within_0.3_eV_of_the_valence_band_top_percent": {"H 1s": 82, "Br 4p": 1, "the rest": 17}, "shares_within_0.3_eV_of_the_conduction_band_bottom_percent": {"H 1s": 1, "Br 4p": 1, "the rest": 98}, "shares_of_the_highest_filled_state_percent": {"H 1s": 88, "Br 4p": 1, "the rest": 11}, "shares_of_the_lowest_empty_state_percent": {"Br 4p": 1, "the rest": 99}}, "ground_state": {"method": "r²SCAN+rVV10", "program": "our DFT code", "energy_above_hull_meV_per_atom": 34, "magnetic_order": "none"}, "notes_on_the_results": {"notes": ["The highest energy at which Cs 5p holds most of the states is −7.91 eV, and the next band begins 5.05 eV above that.", "The rest of the states lies in shells that aren't named, such as most elements' outer s, or in no orbital, as between the atoms. At the conduction-band bottom it is so large that the named shells are a poor description. Most metals' empty p shells aren't projected on, so their neighbours' counts and shares take in part of that weight."]}, "run_times": {"this_property": ["Our DFT code, r²SCAN+rVV10 single point with density of states (10 atoms, 6×6×6 k-mesh, 13×13×13 k-mesh for the density of states): 40 s on 16 vCPUs (AMD EPYC)."]}}